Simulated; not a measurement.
{"formula": "CoNbTe2", "space_group": "Cmce", "property": "orbital make-up of the electronic states", "method": {"name": "r²SCAN+rVV10, with Löwdin's projections of the states", "program": "our DFT code", "known_error": "In our tests on 61 crystals, our DFT code and VASP agreed within 0.05 eV on a centre and 1 point on a share nine times in ten, but another choice of orbitals often changes a share by 10 to 60% of itself, and typically moves a centre by 0.1 eV, or by 0.3 for an early metal's d and 0.7 for a metal's p."}, "notes": ["Our DFT code projects the states on free atoms' orbitals, made orthogonal by Löwdin's method, and our own script averages over energy, so counts and shares are approximate.", "A shell's centre is the mean energy of the middle 80% of its filled states, over all its element's atoms, and its marks are the means around their 10% and 90% points. Its count includes its share of the bonds, so a formally empty shell has one too.", "Energies are from the Fermi level, and states are counted down to −12 eV, or −17 for Nb 4d, Te 5s and Te 5p. A shell may have gaps between its marks, so its centre is a mean and needn't be a level. Weight in a distant band can pull a mark far out, and the centre too.", "Densities of states are of both spins, and are converged to about 5%, except beside narrow peaks and in dips. Those at the Fermi level are averaged over about 0.1 eV, so beside a steep edge they take in its tail.", "The rest of the states lies in shells that aren't named, such as most elements' outer s, or in no orbital, as between the atoms. Most metals' empty p shells aren't projected on, so their neighbours' counts and shares take in part of that weight.", "These states are calculated without spin–orbit coupling, which would split Te 5p.", "The remaining notes are on the crystal's structure and ground state.", "A measured crystal that otherwise matches it is reported with a distortion to a lower symmetry, which the calculated one lacks.", "r²SCAN+rVV10 can give a metal moments that are too large, or that the real one lacks, and can choose the wrong order."], "values": {"filled_shells": {"Co 3d": {"electrons_per_atom": 7.9, "centre_eV": -2.21, "lower_mark_eV": -4.2, "upper_mark_eV": -0.6}, "Nb 4d": {"electrons_per_atom": 4.4, "centre_eV": -2.79, "lower_mark_eV": -6.8, "upper_mark_eV": -0.6}, "Te 5s": {"electrons_per_atom": 1.8, "centre_eV": -11.86, "lower_mark_eV": -12.8, "upper_mark_eV": -7.1}, "Te 5p": {"electrons_per_atom": 4.2, "centre_eV": -3.68, "lower_mark_eV": -5.8, "upper_mark_eV": -1.3}}, "states_at_the_fermi_level_per_eV_per_atom": 0.54, "mean_states_per_eV_per_atom_in_ranges_from_the_fermi_level": {"−1.5 to 0 eV": 0.85, "−0.3 to 0 eV": 0.48, "0 to 0.3 eV": 0.66, "0 to 1.5 eV": 0.61}, "shares_at_the_fermi_level_percent": {"Nb 4d": 38, "Co 3d": 38, "Te 5p": 19, "Te 5s": 1, "the rest": 4}, "states_at_the_fermi_level_per_eV_per_atom_of_its_element": {"Co 3d": 0.83, "Nb 4d": 0.83, "Te 5s": 0.008, "Te 5p": 0.2}}, "structure": {"cell": {"a": 7.863, "b": 14.681, "c": 6.292}, "sites": [["Co", "8f", 0, 0.0576, 0.1473], ["Nb", "8d", 0.2916, 0, 0], ["Te", "8e", 0.25, 0.1598, 0.25], ["Te", "8f", 0, 0.1106, 0.7544]], "relaxed_in": "r²SCAN+rVV10", "starting_structure": "a calculated one from the Materials Project"}, "ground_state": {"method": "r²SCAN+rVV10", "program": "our DFT code", "energy_above_hull_meV_per_atom": 78, "magnetic_order": "antiferromagnetic"}, "notes_on_the_results": {"notes": ["Within 1.5 eV of the Fermi level the density of states, per eV and atom and averaged over about 0.1 eV, is highest (1.20) at −1.35 eV. Within 1.5 eV of the Fermi level it is lowest (0.33) at +0.75 eV.", "The remaining notes are on the crystal's structure and ground state.", "The crystal lies 78 meV per atom above another structure of this formula, one built by analogy with a form of CoTaTe₂, in space group P3m1."]}, "run_times": {"this_property": ["Our DFT code, r²SCAN+rVV10 single point with density of states (16 atoms, 150 k-points, 1,100-point k-mesh for the density of states, spin-polarised): 3.9 min on 16 vCPUs (AMD EPYC)."]}}